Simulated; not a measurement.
{"material": "amorphous SiO₂/largely crystalline HfO₂ with an oxide layer of 75% Sn and 25% Sc", "family": "dipole layers between amorphous silica and largely crystalline hafnia", "design": {"dopant": "Sc", "codopant": "Sn", "share": 75}, "added_cations_1e14_per_cm2": {"Sc": 1.81, "Sn": 5.44}, "method": "Learned potentials made this structure. NEP89 quenched the two films, and PET-MAD relaxed them, and then, with every mass set to 25 u, melted the middle of the stack at 5000 K, held it at 3200 K for 4.5 ps, cooled it to 1400 K in 9 ps and then to 100 K, and relaxed it. r²SCAN at 500 eV (PAW, Γ point, dipole correction) then relaxed it for up to 12 steps, towards 0.12 eV/Å. Atoms tagged 0 stayed where the potentials put them, and those tagged 2 moved as one body. The undoped stacks' and crystalline oxides' values were calculated beforehand in the DFT code, with the same PAW files. A threshold shift is the vacuum step of a blank, which is the same stack with a layer of HfO₂, less this stack's.", "check_against_measurements": "This method missed its check: for six elements, differences between mean shifts were 0.32 V off, where 0.25 was allowed and predicting no change gives 0.44. That supports a large change's direction, and not its size. The other quantities are unchecked. Measured with Sc alone, in other stacks: −0.05 V for a whole film of its oxide, with fixed charge taken out (Adachi et al., ECS Transactions 11(4), 157, 2007). No measured shift was compared for Sn.", "limits": "There is no silicon channel, gate metal or fixed charge, and the layer was put at the interface by hand. The potentials have no explicit long-range electrostatics. PET-MAD's energies favour large dipoles more than r²SCAN's do, so it probably exaggerates differences between layers. The slab's free faces can set its gap. The melt's height is fixed by an assumed volume for each oxide, which the added thickness mostly repeats.", "note": "This is one small glass. Its step scatters from glass to glass by 0.6 to 1.2 V, depending on the layer, so only the mean of many is a prediction. A state's shares are as the DFT code divides it among the atoms, and another division would give other shares.", "zero_of_the_shifts": "The blank only adds HfO₂ to HfO₂, which should shift nothing, yet its vacuum step lies 0.26 ± 0.05 V from that of the stack with no layer, for an unknown cause. So the zero of these shifts is unsure by about that much, and those from the blank were mostly more negative than the measured ones. This layer's mean shift is negative from the blank and positive from the stack with no layer, so the calculation doesn't show which way it moves a threshold.", "threshold_shift_of_all_cells_V": {"mean": -0.063, "standard_error": 0.071, "cells": 120, "mean_from_the_stack_with_no_layer": 0.221}, "r2SCAN": {"vacuum_step_hafnia_less_silica_eV": -0.647, "slab_gap_eV": 2.741, "highest_filled_state_shares": {"O": 0.95, "Si": 0.0, "Hf": 0.04, "Sc": 0.0, "Sn": 0.01}, "lowest_empty_state_shares": {"O": 0.61, "Si": 0.03, "Hf": 0.03, "Sc": 0.03, "Sn": 0.31}, "threshold_shift_V": -1.352, "largest_force_left_eV_per_angstrom": 0.119, "dopants": {"Sc": {"effective_coordination_number": 3.72, "oxygen_bond_angstrom": 1.974, "share_of_its_oxygens_on_Si": 0.12, "share_of_its_oxygens_on_Hf": 0.25}, "Sn": {"effective_coordination_number": 4.66, "oxygen_bond_angstrom": 2.007, "share_of_its_oxygens_on_Si": 0.18, "share_of_its_oxygens_on_Hf": 0.5}}, "Si_O_Si_bridges": 46, "oxygens_on_one_Si": 4, "O_O_bonds": 0}, "HSE06_on_that_structure": {"vacuum_step_hafnia_less_silica_eV": -0.641, "slab_gap_eV": 3.787}, "structure_from_the_learned_potentials": {"cell_angstrom": [10.5, 10.5, 29.0], "elements": "O O O O Si O O Si O O O Si O O Si O O Si O O O O O O O O O O Si O Si O Si O O Si O Si O O O O Si O Si O O Si O O Si Si Si O O Si O O O O O Si Si O Si Si O Si Si Si O O O O O O O O O O O Hf Hf O Hf Hf O O O O O O O O O O O O O Hf O Hf O Hf O O O Hf O O O O Hf O O O O O Hf O Hf O Hf Hf Hf Hf Hf Hf Hf Hf O O O Hf Hf O O Hf O O O Hf O Hf Sc Sn Sn O Sn O O O O O O Sn Sc O O O O Sn O O O Sn O", "tags": "10111101010011110011001101001001100010001001010101010111000000010100100111211111222121211122212122222212121112221111221211211111212212222222111211111111111111111111111", "positions_angstrom": [[1.276, 2.116, 9.581], [8.316, 8.392, 5.318], [5.592, 3.882, 11.236], [1.799, 0.871, 11.791], [1.588, 2.367, 11.148], [8.184, 4.184, 11.993], [6.318, 6.711, 5.14], [4.272, 3.55, 10.308], [1.421, 1.264, 5.394], [6.349, 0.758, 10.44], [6.534, 1.057, 5.819], [5.37, 5.598, 5.831], [4.183, 9.871, 10.106], [4.128, 4.85, 9.353], [9.063, 8.942, 12.562], [0.296, 3.149, 11.801], [9.181, 1.003, 5.46], [1.27, 0.757, 8.691], [7.907, 9.775, 11.841], [8.67, 1.685, 11.275], [0.269, 9.429, 5.594], [5.67, 9.144, 5.626], [8.777, 7.397, 12.083], [3.473, 7.433, 9.133], [2.613, 5.385, 7.435], [7.032, 6.077, 10.502], [7.86, 4.992, 7.996], [8.038, 2.604, 7.176], [6.747, 4.952, 11.656], [3.978, 0.631, 5.595], [2.709, 4.539, 6.05], [9.478, 6.234, 9.836], [3.698, 8.358, 10.483], [3.137, 3.019, 6.348], [5.168, 0.045, 7.892], [8.206, 8.943, 8.219], [1.034, 10.013, 9.675], [0.126, 0.5, 5.977], [1.202, 4.577, 5.458], [2.591, 0.856, 7.764], [2.936, 3.306, 11.293], [9.595, 8.329, 7.64], [6.825, 8.054, 5.901], [4.69, 7.55, 11.466], [2.78, 1.459, 6.263], [4.438, 2.114, 9.523], [8.992, 4.563, 5.656], [8.306, 7.082, 10.533], [10.44, 6.802, 5.666], [3.531, 3.799, 16.288], [10.389, 5.257, 6.139], [1.319, 9.884, 11.284], [3.793, 6.082, 8.275], [0.02, 9.452, 12.126], [9.316, 3.61, 9.697], [7.394, 0.781, 11.691], [3.939, 5.173, 5.163], [8.042, 10.459, 7.653], [7.034, 8.044, 7.53], [0.086, 0.824, 7.59], [4.993, 6.322, 7.232], [9.786, 8.22, 6.025], [7.77, 4.099, 6.646], [8.116, 8.503, 9.763], [9.235, 4.966, 8.865], [5.048, 0.583, 9.451], [6.305, 4.276, 5.988], [5.329, 0.082, 6.269], [9.249, 3.18, 11.243], [7.97, 1.132, 6.541], [10.423, 5.112, 7.773], [2.35, 8.644, 11.361], [4.619, 7.164, 20.043], [9.881, 3.608, 20.064], [5.724, 7.085, 23.806], [9.822, 7.124, 20.198], [4.626, 3.552, 20.208], [7.108, 7.112, 19.864], [4.646, 0.012, 20.217], [1.852, 0.197, 19.757], [8.486, 1.834, 22.044], [1.766, 8.831, 23.432], [4.353, 0.082, 22.333], [1.884, 2.23, 17.996], [9.6, 3.584, 22.333], [6.222, 5.218, 19.754], [5.765, 5.329, 21.85], [2.453, 5.41, 18.306], [9.822, 0.061, 20.206], [7.817, 5.229, 18.348], [8.166, 7.08, 23.858], [2.914, 0.082, 23.857], [3.238, 5.332, 22.045], [1.825, 0.219, 16.506], [0.473, 7.084, 23.804], [4.392, 6.978, 16.718], [5.724, 3.581, 23.808], [0.516, 8.83, 21.847], [2.914, 3.581, 23.86], [1.766, 5.331, 23.432], [8.165, 0.081, 23.857], [7.018, 8.831, 23.434], [6.259, 7.704, 14.724], [1.767, 1.83, 23.433], [5.107, 4.854, 18.119], [0.515, 5.332, 21.846], [6.827, 4.972, 15.552], [0.712, 8.856, 19.733], [4.596, 9.222, 17.921], [3.237, 1.833, 22.044], [8.488, 8.831, 22.043], [8.486, 5.333, 22.042], [8.628, 7.17, 18.456], [2.122, 8.734, 18.217], [1.9, 7.141, 20.121], [1.206, 5.557, 14.971], [8.165, 3.583, 23.86], [5.764, 1.824, 21.85], [3.314, 7.208, 18.529], [0.514, 1.823, 21.848], [3.409, 3.562, 18.503], [7.158, 0.023, 19.939], [7.017, 1.83, 23.434], [5.958, 8.896, 19.653], [2.985, 0.206, 18.084], [0.938, 5.414, 19.811], [0.779, 1.929, 19.787], [8.557, 3.354, 18.502], [4.352, 3.583, 22.337], [5.89, 1.724, 19.706], [2.914, 7.081, 23.858], [5.765, 8.83, 21.85], [1.954, 3.617, 20.056], [9.603, 0.083, 22.331], [7.017, 5.332, 23.435], [3.237, 8.832, 22.043], [0.474, 3.584, 23.802], [4.352, 7.084, 22.334], [5.724, 0.083, 23.806], [0.473, 0.082, 23.804], [9.86, 8.877, 18.24], [8.568, 0.008, 18.463], [3.849, 8.631, 14.345], [9.603, 7.082, 22.331], [2.413, 4.068, 14.625], [4.982, 5.15, 16.085], [0.444, 1.673, 16.378], [6.112, 10.432, 15.832], [5.032, 8.786, 15.949], [9.696, 3.531, 16.681], [7.143, 3.445, 20.034], [4.031, 5.442, 14.21], [9.102, 0.627, 16.133], [4.436, 1.745, 18.265], [7.002, 1.17, 13.234], [4.733, 7.119, 13.383], [7.683, 6.401, 14.59], [8.776, 9.038, 14.142], [7.362, 1.767, 18.162], [8.926, 6.737, 16.148], [6.399, 5.838, 12.952], [7.734, 0.133, 14.804], [10.386, 5.879, 18.16], [1.153, 2.636, 14.836], [7.344, 8.816, 18.022], [10.336, 5.353, 16.278], [9.956, 1.62, 18.262]]}, "structure_after_r2SCAN": {"cell_angstrom": [10.5, 10.5, 29.0], "elements": "O O O O Si O O Si O O O Si O O Si O O Si O O O O O O O O O O Si O Si O Si O O Si O Si O O O O Si O Si O O Si O O Si Si Si O O Si O O O O O Si Si O Si Si O Si Si Si O O O O O O O O O O O Hf Hf O Hf Hf O O O O O O O O O O O O O Hf O Hf O Hf O O O Hf O O O O Hf O O O O O Hf O Hf O Hf Hf Hf Hf Hf Hf Hf Hf O O O Hf Hf O O Hf O O O Hf O Hf Sc Sn Sn O Sn O O O O O O Sn Sc O O O O Sn O O O Sn O", "tags": "10111101010011110011001101001001100010001001010101010111000000010100100111211111222121211122212122222212121112221111221211211111212212222222111211111111111111111111111", "positions_angstrom": [[1.261, 2.12, 9.571], [8.316, 8.392, 5.318], [5.605, 3.833, 11.173], [1.758, 0.871, 11.791], [1.569, 2.363, 11.137], [8.159, 4.19, 12.004], [6.318, 6.711, 5.14], [4.257, 3.54, 10.287], [1.421, 1.264, 5.394], [6.345, 0.761, 10.372], [6.534, 1.057, 5.819], [5.37, 5.598, 5.831], [4.141, 9.89, 10.086], [4.117, 4.858, 9.358], [9.002, 8.957, 12.573], [0.286, 3.165, 11.79], [9.181, 1.003, 5.46], [1.27, 0.757, 8.691], [7.875, 9.798, 11.808], [8.654, 1.694, 11.267], [0.269, 9.429, 5.594], [5.67, 9.144, 5.626], [8.727, 7.417, 12.08], [3.453, 7.441, 9.111], [2.613, 5.385, 7.435], [7.018, 6.069, 10.501], [7.86, 4.992, 7.996], [8.038, 2.604, 7.176], [6.711, 4.934, 11.636], [3.978, 0.631, 5.595], [2.709, 4.539, 6.05], [9.464, 6.23, 9.844], [3.666, 8.374, 10.459], [3.137, 3.019, 6.348], [5.168, 0.045, 7.892], [8.206, 8.943, 8.219], [1.008, 10.023, 9.678], [0.126, 0.5, 5.977], [1.202, 4.577, 5.458], [2.591, 0.856, 7.764], [2.924, 3.293, 11.265], [9.595, 8.329, 7.64], [6.825, 8.054, 5.901], [4.66, 7.57, 11.439], [2.78, 1.459, 6.263], [4.406, 2.114, 9.487], [8.992, 4.563, 5.656], [8.289, 7.081, 10.538], [10.44, 6.802, 5.666], [3.132, 3.875, 16.236], [10.389, 5.257, 6.139], [1.273, 9.878, 11.293], [3.793, 6.082, 8.275], [-0.025, 9.443, 12.131], [9.301, 3.615, 9.702], [7.357, 0.798, 11.642], [3.939, 5.173, 5.163], [8.042, 10.459, 7.653], [7.034, 8.044, 7.53], [0.086, 0.824, 7.59], [4.993, 6.322, 7.232], [9.786, 8.22, 6.025], [7.77, 4.099, 6.646], [8.108, 8.495, 9.754], [9.235, 4.966, 8.865], [5.02, 0.589, 9.433], [6.305, 4.276, 5.988], [5.329, 0.082, 6.269], [9.228, 3.19, 11.25], [7.97, 1.132, 6.541], [10.423, 5.112, 7.773], [2.319, 8.647, 11.341], [4.218, 7.256, 19.972], [9.474, 3.708, 19.996], [5.298, 7.184, 23.754], [9.42, 7.226, 20.157], [4.226, 3.655, 20.157], [6.717, 7.216, 19.834], [4.225, 0.097, 20.134], [1.444, 0.302, 19.692], [8.06, 1.933, 21.991], [1.34, 8.93, 23.38], [3.926, 0.181, 22.28], [1.474, 2.352, 17.953], [9.174, 3.683, 22.28], [5.825, 5.323, 19.719], [5.338, 5.428, 21.798], [2.016, 5.493, 18.212], [9.415, 0.158, 20.152], [7.408, 5.337, 18.305], [7.739, 7.179, 23.806], [2.488, 0.181, 23.804], [2.811, 5.431, 21.992], [1.496, 0.331, 16.467], [0.047, 7.183, 23.752], [4.01, 7.054, 16.642], [5.298, 3.68, 23.755], [0.09, 8.929, 21.795], [2.488, 3.68, 23.808], [1.339, 5.43, 23.38], [7.739, 0.18, 23.804], [6.592, 8.93, 23.381], [6.035, 7.606, 14.778], [1.34, 1.929, 23.38], [4.678, 4.978, 18.09], [0.088, 5.431, 21.794], [6.424, 4.818, 15.593], [0.327, 8.953, 19.687], [4.248, 9.321, 17.817], [2.811, 1.932, 21.991], [8.062, 8.93, 21.991], [8.059, 5.432, 21.99], [8.238, 7.26, 18.422], [1.764, 8.827, 18.189], [1.513, 7.223, 20.064], [0.912, 5.665, 14.93], [7.739, 3.682, 23.807], [5.338, 1.923, 21.798], [2.917, 7.272, 18.462], [0.088, 1.922, 21.796], [3.004, 3.659, 18.465], [6.753, 0.118, 19.881], [6.591, 1.929, 23.382], [5.563, 8.989, 19.606], [2.634, 0.278, 18.054], [0.545, 5.503, 19.787], [0.375, 2.031, 19.749], [8.158, 3.459, 18.427], [3.925, 3.682, 22.284], [5.501, 1.828, 19.655], [2.488, 7.18, 23.805], [5.339, 8.929, 21.797], [1.564, 3.712, 20.027], [9.176, 0.182, 22.279], [6.591, 5.431, 23.382], [2.811, 8.931, 21.99], [0.048, 3.683, 23.75], [3.926, 7.183, 22.281], [5.298, 0.182, 23.753], [0.047, 0.181, 23.752], [9.48, 8.972, 18.19], [8.183, 0.105, 18.423], [3.715, 8.69, 14.225], [9.176, 7.182, 22.278], [2.073, 4.146, 14.558], [4.591, 5.208, 16.062], [0.121, 1.789, 16.36], [5.887, 10.431, 15.677], [4.796, 8.816, 15.903], [9.398, 3.667, 16.66], [6.748, 3.54, 19.967], [3.76, 5.486, 14.127], [8.8, 0.754, 16.085], [4.044, 1.856, 18.214], [6.881, 1.212, 13.144], [4.58, 7.127, 13.348], [7.37, 6.188, 14.669], [8.669, 9.118, 14.134], [6.97, 1.864, 18.106], [8.598, 6.75, 16.114], [6.249, 5.78, 12.918], [7.538, 0.161, 14.725], [10.003, 6.011, 18.147], [0.811, 2.723, 14.79], [6.952, 8.898, 17.964], [10.102, 5.471, 16.287], [9.563, 1.717, 18.215]]}, "run_times": ["melt and quench of 2 cells with the learned potential PET-MAD, 64 runs (167 atoms): 2,119 to 5,516 s each on 4 vCPUs (AMD EPYC, Intel Xeon).", "r²SCAN relaxation, 127 runs (167 atoms): 116 to 1,240 s each on 16 vCPUs (AMD EPYC, Intel Xeon).", "HSE06 single point, 4 runs (167 atoms): 439 to 842 s each on 16 vCPUs (AMD EPYC, Intel Xeon)."]}